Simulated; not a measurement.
{"formula": "BaMg2In2", "space_group": "I4/mmm", "property": "orbital make-up of the electronic states", "method": {"name": "r²SCAN, with Löwdin's projections of the states", "program": "our DFT code", "known_error": "In our tests on 61 crystals, our DFT code and VASP agreed within 0.05 eV on a centre and 1 point on a share nine times in ten, but another choice of orbitals often changes a share by 10 to 60% of itself, and typically moves a centre by 0.1 eV, or by 0.3 for an early metal's d and 0.7 for a metal's p."}, "notes": ["Our DFT code projects the states on free atoms' orbitals, made orthogonal by Löwdin's method, and our own script averages over energy, so counts and shares are approximate.", "A shell's centre is the mean energy of the middle 80% of its filled states, over all its element's atoms, and its marks are the means around their 10% and 90% points. Its count includes its share of the bonds, so a formally empty shell has one too.", "Energies are from the Fermi level, and states are counted down to −17 eV. A shell may have gaps between its marks, so its centre is a mean and needn't be a level. Weight in a distant band can pull a mark far out, and the centre too.", "Densities of states are of both spins, and are converged to about 5%, except beside narrow peaks and in dips. Those at the Fermi level are averaged over about 0.1 eV, so beside a steep edge they take in its tail.", "The rest of the states lies in shells that aren't named, such as most elements' outer s, or in no orbital, as between the atoms. Most metals' empty p shells aren't projected on, so their neighbours' counts and shares take in part of that weight.", "The empty d shell of Ba is projected on for the shares, and not for the counts.", "The d shell of Ba is wide enough to take in part of the neighbours' states, so its weight at the Fermi level can be too high.", "These states are calculated without spin–orbit coupling, which would split Ba 5p and In 5p."], "values": {"filled_shells": {"Ba 5p": {"electrons_per_atom": 6.0, "centre_eV": -13.75, "lower_mark_eV": -13.8, "upper_mark_eV": -13.6}, "In 5s": {"electrons_per_atom": 1.5, "centre_eV": -5.43, "lower_mark_eV": -6.8, "upper_mark_eV": -2.1}, "In 5p": {"electrons_per_atom": 3.2, "centre_eV": -1.5, "lower_mark_eV": -4.3, "upper_mark_eV": -0.3}}, "states_at_the_fermi_level_per_eV_per_atom": 0.44, "mean_states_per_eV_per_atom_in_ranges_from_the_fermi_level": {"−1.5 to 0 eV": 0.61, "−0.3 to 0 eV": 0.54, "0 to 0.3 eV": 0.41, "0 to 1.5 eV": 0.37}, "shares_at_the_fermi_level_percent": {"In 5p": 64, "Ba 5d": 23, "In 5s": 3, "the rest": 10}, "states_at_the_fermi_level_per_eV_per_atom_of_its_element": {"Ba 5d": 0.51, "In 5s": 0.037, "In 5p": 0.69}}, "structure": {"cell": {"a": 4.907, "c": 12.418}, "sites": [["Ba", "2a", 0, 0, 0], ["Mg", "4d", 0, 0.5, 0.25], ["In", "4e", 0, 0, 0.384]], "relaxed_in": "r²SCAN", "starting_structure": "a calculated one from the Materials Project"}, "ground_state": {"method": "r²SCAN", "program": "our DFT code", "energy_above_hull_meV_per_atom": 0, "magnetic_order": "none"}, "notes_on_the_results": {"notes": ["Within 1.5 eV of the Fermi level the density of states, per eV and atom and averaged over about 0.1 eV, is highest (0.90) at −0.55 eV. It stays above half of that from −1.03 to −0.03 eV. Within 1.5 eV of the Fermi level it is lowest (0.22) at +0.90 eV."]}, "run_times": {"this_property": ["Our DFT code, r²SCAN single point with density of states, 2 runs (5 atoms, 8×8×8 k-mesh, 15×15×15 k-mesh for the density of states): 10 to 11 s each on 16 vCPUs (AMD EPYC).", "Of these, the runs added for the analysis of the shells (methods run: r²SCAN) used 2.9 vCPU-minutes.", "Of these, the runs added for the analysis of the Fermi level (methods run: r²SCAN) used 2.7 vCPU-minutes.", "A calculation may also rest on runs that weren't added for it."]}}